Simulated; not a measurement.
{"formula": "YCrO3", "space_group": "Pnma", "property": "relaxed structure and formation energy", "method": {"name": "r²SCAN+U (U = 1 eV on Cr)", "program": "dft", "known_error": "On oxides and halides with a U in our tests, it missed measured formation enthalpies by 0.03 eV per atom and volumes by 1% on average. Its competing phases and elements may have used one too. Put on one zero, their energies agreed within 0.13 meV per atom in nine of ten, but about one magnetic run in fifty ended in another state."}, "notes": ["A learned potential took the relaxation's first steps, and DFT finished it. No distortion of lower symmetry was looked for, except any that an order of spins or orbitals brings, so the crystal may be unstable against one.", "The hull is built from a list of measured and predicted phases of these elements, in the same method. Most of those were relaxed by a learned potential and then loosely by DFT, which in a few left the potential's cell as it was.", "The energies of the metals with a U, and of O₂, F₂ and Cl₂, each have a shift that is fitted to measured formation enthalpies.", "A label such as O1 counts that element's sites, in the structure's order.", "The formation energy is relative to hcp Y (ferromagnetic in r²SCAN, unlike the real metal; the moments lower that metal by about 40 meV per Y atom), Cr's fitted energy and O₂'s fitted energy.", "In our tests on oxides, the gap in r²SCAN with a U missed measured ones by 0.5 eV on average, and was about as often too wide as too narrow.", "r²SCAN+U can choose the wrong magnetic order, or give one to a crystal that really has none."], "values": {"formation_energy_eV_per_atom": -3.226, "energy_above_hull_meV_per_atom": 0, "band_gap_eV": 2.99, "gap_is_direct": false, "least_direct_gap_eV": 3.05, "density_g_per_cm3": 5.73, "volume_Å3_per_atom": 10.95, "magnetic_order": "antiferromagnetic", "kind_of_order_is_decided_in_this_method": true, "net_moment_μB_per_formula_unit": 0.0, "dimensions_of_bonding": 3, "is_polar": false, "nearest_neighbours_Å": {"Cr–O": 1.98, "Y–O": 2.23}, "neighbours": {"Y": "8 O at 2.23 to 2.65 Å [1 more O at 3.14 Å]", "Cr": "6 O (2 at 1.98, 2 at 1.99 and 2 at 2.00 Å) [CrO₆ octahedron]", "O1": "2 Cr at 1.98 Å (145° apart) and 2 Y at 2.23 and 2.29 Å", "O2": "2 Cr at 1.99 and 2.00 Å (146° apart) and 3 Y (1 at 2.28, 1 at 2.48 and 1 at 2.65 Å)"}, "shortest_distances_of_other_pairs_Å": {"Y–Cr": 3.05, "Y–Y": 3.69, "Cr–Cr": 3.77}, "lowest_mixture_of_other_formulas": [{"formula": "Cr2O3", "space_group": "R-3c", "share_of_atoms": 0.5, "formation_energy_eV_per_atom": -2.375, "structure_is_from": "the Materials Project"}, {"formula": "Y2O3", "space_group": "Ia-3", "share_of_atoms": 0.5, "formation_energy_eV_per_atom": -3.96, "structure_is_from": "the Materials Project"}], "energy_above_that_mixture_meV_per_atom": -59}, "measured": ["The measured magnetic order is antiferromagnetic, in a G-type pattern, at 12 K, by neutron diffraction, on a powder (Zhu et al., arXiv:2007.08985, 2020).", "The measured ordered moment of its Cr atoms is 2.45 μB, at 12 K, by neutron diffraction, on a powder (Zhu et al., arXiv:2007.08985, 2020).", "The measured Néel temperature is 141.5 K, by magnetometry, on a single crystal (Zhu et al., arXiv:2007.08985, 2020).", "The measured bulk modulus is 208.4 GPa, by x-ray diffraction under pressure, on a powder (Ardit and Cruciani, 2010).", "A real order can be non-collinear, or repeat over a longer distance than any of the few arrangements that are calculated.", "An ordered moment that is measured by neutrons includes the orbital part, and in an antiferromagnet is lowered by zero-point fluctuations of the spins, while a calculated one is the spin within a sphere.", "Measured: density 5780 kg/m³.", "Measured: density 5780 kg/m³, or 5.78 g/cm³.", "Measured: density 5.746 g/cm³ (perovskite, from unit-cell volume)."], "structure": {"cell": {"a": 5.532, "b": 7.548, "c": 5.246}, "sites": [["Y", "4c", 0.0671, 0.25, 0.4822], ["Cr", "4a", 0, 0, 0], ["O", "4c", 0.4638, 0.25, 0.6065], ["O", "8d", 0.1984, 0.5545, 0.6937]], "relaxed_in": "r²SCAN+U (U = 1 eV on Cr)", "before_relaxation": {"source": "a calculated one from the Materials Project", "space_group": "Pnma", "cell": {"a": 5.54, "b": 7.55, "c": 5.245}, "sites": [["Y", "4c", 0.0682, 0.25, 0.4817], ["Cr", "4a", 0, 0, 0], ["O", "4c", 0.4635, 0.25, 0.6079], ["O", "8d", 0.1976, 0.5553, 0.6928]]}}, "notes_on_the_results": {"notes": ["Through its 8 O, Y shares faces with 2 Cr, edges with 4 Y and 4 Cr, and corners with 6 Y and 2 Cr. Through its 6 O, Cr shares faces with 2 Y, edges with 4 Y, and corners with 2 Y and 6 Cr (Cr–O–Cr 145 to 146°).", "Another structure of this formula, one built by analogy with a form of LaCrO₃, in space group R-3c, lies 61 meV per atom above the crystal.", "The relaxed crystal is itself among the listed phases, one from the Materials Project, and the Materials Project or the COD lists a sample in its space group.", "Occupations of the d shells' natural orbitals, out of 1 for each spin, with U = 1 eV on Cr: Cr, majority 0.98 × 3, 0.30 × 2 and minority 0.24 × 2, 0.11, 0.10, 0.09.", "The band gap is indirect, from the zone-boundary point k = (0.5, 0, 0.5) to Γ. The least direct gap lies at the zone-boundary point k = (0.5, 0, 0.5). Here k is in the reciprocal axes of the conventional cell."]}, "run_times": {"relaxation_and_ground_state": ["r²SCAN+U single point, 10 runs (20 atoms): from 11 s (54 k-points, light settings) to 18 s (54 k-points, spin-polarised) on 4 vCPUs (AMD EPYC), summing to 2.6 min.", "r²SCAN+U single point, 15 runs (spin-polarised): from 9 s (40 atoms, 3×3×3 k-mesh, light settings) to 24 s (40 atoms, 24 k-points, light settings) on 16 vCPUs, summing to 4.0 min.", "r²SCAN+U relaxation, 2 runs (20 atoms, 54 k-points, spin-polarised, 5 steps): 11 to 12 s each on 16 vCPUs (AMD EPYC).", "r²SCAN+U single point with band energies, 2 runs (20 atoms, 200 k-points, spin-polarised): 21 s (bands at 51 k-points) and 24 s (bands at 101 k-points) on 16 vCPUs (AMD EPYC).", "Together these used 92 vCPU-minutes."]}}